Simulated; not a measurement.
{"formula": "Mo6GeSi", "space_group": "Pm-3", "property": "Bader charges", "method": {"name": "r²SCAN, with Bader's analysis of the density", "program": "our DFT code", "known_error": "In our tests on over 100 crystals, our DFT code's and VASP's mean charges of an element differed by 0.01 e in the median, and by about 0.3 e at most, in perchlorates, where our DFT code's match a calculation with all the electrons."}, "notes": ["A Bader charge is not an oxidation state: in a salt it's usually smaller, and in an alloy it also counts how the atoms share the space.", "Our own script averages the atoms' charges, and gives any maximum of the density on a bond between two like atoms of a non-metal or metalloid to those atoms.", "Electrons between the atoms, as in an electride, count as an atom's unless the density has a maximum there."], "values": {"mean_charges_e": {"Mo": 0.21, "Ge": -0.65, "Si": -0.61}, "mean_basin_volumes_Å3": {"Mo": 14.7, "Ge": 15.2, "Si": 14.7}}, "structure": {"cell": {"a": 4.909}, "sites": [["Mo", "6f", 0.2523, 0, 0.5], ["Ge", "1a", 0, 0, 0], ["Si", "1b", 0.5, 0.5, 0.5]], "relaxed_in": "r²SCAN", "starting_structure": "a calculated one from the Open Quantum Materials Database"}, "ground_state": {"method": "r²SCAN", "program": "our DFT code", "energy_above_hull_meV_per_atom": 2, "magnetic_order": "none"}, "run_times": {"this_property": ["Our DFT code, r²SCAN single point with Bader charges (8 atoms, 686 k-points): 12 s on 4 vCPUs (AMD EPYC)."]}}